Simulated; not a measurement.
{"formula": "Ag3Rh(PO4)2", "space_group": "C2/m", "property": "Seebeck coefficient against doping and temperature", "of": {"carriers": "holes"}, "method": {"name": "Boltzmann equation at a constant relaxation time, on r²SCAN's bands with spin–orbit coupling", "program": "The DFT code and BoltzTraP2 26.3.1", "known_error": "In our only tests with gaps over 1 eV in r²SCAN, on three oxides and TiCoSb, whose gaps reach 2.2 eV, it fell short of all 14 measured coefficients, typically by a third."}, "notes": ["BoltzTraP2 interpolated the bands from 294 k-points that symmetry leaves distinct, and misses further points near the edges by about 1 meV.", "Each mass is that of one parabolic band with as many holes and the same conductivity or Seebeck coefficient.", "While one sign of carrier conducts, the coefficient depends on how the relaxation time changes with energy, and not on its length. The second set of values has scattering in proportion to the density of states, which in doped crystals missed measurements by more, nearly always falling short, and sometimes had the wrong sign.", "Doping only moves the Fermi level in the static crystal's bands, which is crude at 10²¹ per cm³. Phonon drag and polarons are left out, and whether the crystal can be so doped or so heated isn't calculated.", "The remaining notes are on the crystal's structure and ground state.", "r²SCAN puts Cu's and Ag's filled d levels too high, so such a compound's gap is typically 0.8 to 1.5 eV too narrow, and can close."], "caution": "Some of these results are doubtful; see the notes after them.", "structure": {"cell": {"a": 8.481, "b": 5.378, "c": 7.307, "beta": 93.42}, "sites": [["Ag", "2a", 0, 0, 0], ["Ag", "4i", 0.3262, 0, 0.826], ["Rh", "2c", 0, 0, 0.5], ["P", "4i", 0.3409, 0, 0.3074], ["O", "4i", 0.238, 0, 0.4714], ["O", "4i", 0.2447, 0, 0.1229], ["O", "8j", 0.0481, 0.2673, 0.6936]], "relaxed_in": "r²SCAN", "starting_structure": "a guess, made by putting other elements into another crystal's structure, and relaxing or resizing it with learned potentials"}, "values": {"net_doping_per_cm3": [1e+18, 1e+19, 1e+20, 1e+21], "seebeck_coefficient_microvolt_per_K": {"300 K": [666, 468, 272, 109], "600 K": [755, 557, 360, 173], "900 K": [794, 598, 400, 205]}, "seebeck_coefficient_with_scattering_by_density_of_states_microvolt_per_K": {"300 K": [624, 426, 234, 51], "600 K": [701, 503, 306, 118], "900 K": [735, 553, 355, 165]}, "seebeck_coefficient_by_axis_microvolt_per_K": {"best conducting": {"300 K": [670, 472, 278, 124], "600 K": [768, 570, 372, 185], "900 K": [805, 609, 411, 215]}, "second": {"300 K": [664, 465, 269, 92], "600 K": [740, 542, 344, 155], "900 K": [780, 582, 384, 190]}, "third": {"300 K": [614, 416, 228, 162], "600 K": [763, 565, 371, 196], "900 K": [789, 621, 424, 232]}}, "conductivity_over_relaxation_time_1e18_per_ohm_m_s": {"300 K": [0.0092, 0.092, 0.91, 8.6], "600 K": [0.0079, 0.079, 0.79, 7.3], "900 K": [0.0066, 0.066, 0.66, 6.1]}, "conductivity_over_relaxation_time_by_axis_1e18_per_ohm_m_s": {"best conducting": {"300 K": [0.013, 0.13, 1.3, 13], "600 K": [0.013, 0.13, 1.3, 12], "900 K": [0.011, 0.11, 1.1, 11]}, "second": {"300 K": [0.013, 0.13, 1.3, 12], "600 K": [0.011, 0.11, 1.1, 9.2], "900 K": [0.0082, 0.082, 0.81, 7.3]}, "third": {"300 K": [0.00069, 0.0068, 0.061, 0.44], "600 K": [0.00051, 0.0051, 0.051, 0.48], "900 K": [0.00047, 0.0046, 0.046, 0.44]}}, "undoped_seebeck_coefficient_microvolt_per_K": {"900 K": -485}, "undoped_seebeck_coefficient_with_scattering_by_density_of_states_microvolt_per_K": {"900 K": -811}, "undoped_seebeck_coefficient_by_axis_microvolt_per_K": {"best conducting": {"900 K": -502}, "second": {"900 K": -453}, "third": {"900 K": -481}}, "undoped_conductivity_over_relaxation_time_1e18_per_ohm_m_s": {"900 K": 0.00053}, "undoped_conductivity_over_relaxation_time_by_axis_1e18_per_ohm_m_s": {"best conducting": {"900 K": 0.00089}, "second": {"900 K": 0.00044}, "third": {"900 K": 0.00026}}, "undoped_carriers_of_each_sign_per_cm3": {"900 K": 2.1e+16}, "fermi_level_below_the_valence_band_top_eV": {"300 K": [-0.14, -0.08, -0.01, 0.08], "600 K": [-0.33, -0.21, -0.09, 0.05], "900 K": [-0.55, -0.37, -0.19, 0.0]}, "conductivity_mass_in_electron_masses": {"300 K": [3.1, 3.1, 3.1, 3.3], "600 K": [3.6, 3.6, 3.6, 3.9], "900 K": [4.3, 4.3, 4.3, 4.6]}, "seebeck_mass_in_electron_masses": {"300 K": [3.8, 3.8, 3.8, 4.0], "600 K": [3.8, 3.8, 3.8, 3.8], "900 K": [3.5, 3.5, 3.5, 3.4]}, "highest_power_factor_over_relaxation_time_1e10_W_per_m_K2_s": {"300 K": 10, "600 K": 22, "900 K": 26}, "doping_at_that_power_factor_per_cm3": {"300 K": 1e+21, "600 K": 1e+21, "900 K": 1e+21}, "seebeck_coefficient_at_that_power_factor_microvolt_per_K": {"300 K": 109, "600 K": 173, "900 K": 205}, "gap_of_these_bands_eV": 1.58}, "ground_state": {"method": "r²SCAN", "program": "dft", "energy_above_hull_meV_per_atom": 2, "magnetic_order": "none"}, "notes_on_the_results": {"notes": ["The bands have a gap of 1.58 eV, against a gap of 1.58 eV without spin–orbit coupling.", "Within 0.3 eV of their top, the valence bands have maxima at the zone-boundary point k = (1, 0, 0) (one valley) and at the zone-boundary point k = (0.5, 0.5, 0) (one valley, 0.13 eV lower). Here k is in the reciprocal axes of the conventional cell. Valleys with a barrier of under 15 meV between them count as one.", "At 900 K and light doping, the undoped crystal's own electrons and holes shrink the second set's values, which then hang on the gap.", "The undoped values hang on the gap, and the coefficient above all on the assumption that electrons and holes have the same relaxation time. At 900 K they hold only for a perfect crystal, since a real one's defects can outnumber so few carriers. At 900 K the coefficient can be tens of μV/K off, since the sums count no state over 18 kT from the Fermi level. At 300 and 600 K the gap is too wide for the sums to give them.", "The values without an axis are for grains of all orientations side by side. In so low a symmetry the axes are the conductivity's principal ones, which are found anew at each doping and temperature. It can conduct under 5% as well along the third as it does at best, so the coefficient there is of little use.", "The highest power factor is sought among the dopings of 10¹⁷ to 10²¹ per cm³ that give the coefficient the carriers' own sign, and leave the Fermi level within 0.5 eV of the gap. At 300, 600 and 900 K it is still rising at one of those limits."]}, "run_times": {"this_property": ["r²SCAN+SOC single point with band energies, 3 runs (14 atoms, 64 k-points): from 14 s (bands at 18 k-points) to 32 s (bands at 244 k-points) on 16 vCPUs (AMD EPYC), summing to 65 s.", "BoltzTraP2, band interpolation and Boltzmann transport (14 atoms, 9 bands, 294 irreducible k-points): 8 s on 4 vCPUs (AMD EPYC).", "BoltzTraP2, band interpolation and search for valleys (14 atoms, 9 bands, 294 irreducible k-points): 3 s on 4 vCPUs (AMD EPYC).", "Together these used 18 vCPU-minutes."]}}